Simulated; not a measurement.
{"material": "amorphous SiO₂/largely crystalline HfO₂ with an oxide layer of 75% Lu and 25% Be", "family": "dipole layers between amorphous silica and largely crystalline hafnia", "design": {"dopant": "Lu", "codopant": "Be", "share": 25}, "added_cations_1e14_per_cm2": {"Be": 1.81, "Lu": 5.44}, "method": "Learned potentials made this structure. NEP89 quenched the two films, and PET-MAD relaxed them, and then, with every mass set to 25 u, melted the middle of the stack at 5000 K, held it at 3200 K for 4.5 ps, cooled it to 1400 K in 9 ps and then to 100 K, and relaxed it. r²SCAN at 500 eV (PAW, Γ point, dipole correction) then relaxed it for up to 12 steps, towards 0.12 eV/Å. Atoms tagged 0 stayed where the potentials put them, and those tagged 2 moved as one body. The undoped stacks' and crystalline oxides' values were calculated beforehand in the DFT code, with the same PAW files. A threshold shift is the vacuum step of a blank, which is the same stack with a layer of HfO₂, less this stack's.", "check_against_measurements": "This method missed its check: for six elements, differences between mean shifts were 0.32 V off, where 0.25 was allowed and predicting no change gives 0.44. That supports a large change's direction, and not its size. The other quantities are unchecked. No measured shift was compared for Be. No measured shift was compared for Lu.", "limits": "There is no silicon channel, gate metal or fixed charge, and the layer was put at the interface by hand. The potentials have no explicit long-range electrostatics. PET-MAD's energies favour large dipoles more than r²SCAN's do, so it probably exaggerates differences between layers. The slab's free faces can set its gap. The melt's height is fixed by an assumed volume for each oxide, which the added thickness mostly repeats.", "note": "This is one small glass. Its step scatters from glass to glass by 0.6 to 1.2 V, depending on the layer, so only the mean of many is a prediction. A state's shares are as the DFT code divides it among the atoms, and another division would give other shares.", "zero_of_the_shifts": "The blank only adds HfO₂ to HfO₂, which should shift nothing, yet its vacuum step lies 0.26 ± 0.05 V from that of the stack with no layer, for an unknown cause. So the zero of these shifts is unsure by about that much, and those from the blank were mostly more negative than the measured ones. This layer's mean shift is negative from the blank and positive from the stack with no layer, so the calculation doesn't show which way it moves a threshold.", "threshold_shift_of_all_cells_V": {"mean": -0.246, "standard_error": 0.077, "cells": 128, "mean_from_the_stack_with_no_layer": 0.019}, "r2SCAN": {"vacuum_step_hafnia_less_silica_eV": -1.695, "slab_gap_eV": 3.866, "highest_filled_state_shares": {"O": 0.86, "Si": 0.01, "Hf": 0.01, "Lu": 0.1, "Be": 0.01}, "lowest_empty_state_shares": {"O": 0.43, "Si": 0.01, "Hf": 0.53, "Lu": 0.02, "Be": 0.01}, "threshold_shift_V": 0.069, "largest_force_left_eV_per_angstrom": 0.435, "dopants": {"Be": {"effective_coordination_number": 3.43, "oxygen_bond_angstrom": 1.587, "share_of_its_oxygens_on_Si": 0.57, "share_of_its_oxygens_on_Hf": 0.14}, "Lu": {"effective_coordination_number": 5.03, "oxygen_bond_angstrom": 2.196, "share_of_its_oxygens_on_Si": 0.44, "share_of_its_oxygens_on_Hf": 0.6}}, "Si_O_Si_bridges": 41, "oxygens_on_one_Si": 14, "O_O_bonds": 0}, "structure_from_the_learned_potentials": {"cell_angstrom": [10.5, 10.5, 29.0], "elements": "O O O Si O Si Si Si O O O O O O Si O Si Si O O O O O O Si O Si O O Si Si Si O Si O O O Si Si O O O O O O O O Si O O O Si O Si O O O O O O Si O Si O Si O Si O Si O Si O O O O O O O Hf O O O O O O Hf Hf Hf O Hf O Hf O O Hf O O O O O O O O O O Hf O O Hf O O O O Hf O Hf Hf O O O O Hf O Hf O O Hf O O O Hf Hf O O Hf Hf Hf Hf O Hf Hf O O Hf Lu O O O O Be O O O Lu Be O O O Lu Lu Lu Lu O", "tags": "1010001111111110011110001100010101011111001110111010111000000010011100001121121121221222111112221212112112221122111122222121122111112122222122211111111111111111111", "positions_angstrom": [[5.945, 7.057, 11.684], [4.009, 0.845, 5.9], [2.521, 0.549, 12.946], [4.506, 9.771, 6.015], [3.148, 3.468, 6.368], [2.521, 4.906, 6.964], [3.771, 5.042, 9.881], [9.352, 2.926, 9.365], [4.88, 10.402, 12.237], [0.387, 2.867, 10.009], [7.78, 3.06, 14.912], [9.25, 8.688, 10.421], [3.007, 6.192, 10.792], [9.25, 1.052, 16.178], [7.038, 4.497, 14.484], [4.399, 2.02, 8.26], [7.486, 9.611, 6.206], [4.228, 2.085, 9.892], [7.55, 5.397, 13.21], [3.229, 0.9, 10.423], [8.278, 7.862, 12.617], [7.993, 0.663, 6.065], [10.472, 0.589, 6.45], [8.596, 8.468, 5.792], [6.082, 0.288, 11.17], [7.885, 6.234, 10.187], [9.773, 7.464, 6.348], [3.448, 8.718, 5.304], [9.188, 4.302, 8.478], [3.347, 10.389, 11.688], [3.411, 1.947, 6.963], [10.26, 3.175, 11.533], [0.634, 7.739, 5.459], [1.395, 1.481, 13.69], [2.069, 1.305, 7.621], [2.854, 8.932, 11.193], [2.057, 5.875, 14.528], [6.929, 6.981, 12.987], [8.808, 2.632, 16.102], [0.31, 2.119, 12.671], [2.666, 6.396, 6.256], [0.243, 10.16, 8.845], [6.133, 7.303, 14.318], [3.53, 3.492, 10.349], [0.776, 0.397, 14.719], [9.349, 5.873, 6.275], [5.799, 9.842, 9.895], [2.083, 7.502, 11.179], [0.954, 7.593, 9.975], [8.902, 1.745, 8.344], [5.674, 1.798, 10.626], [9.834, 4.478, 6.989], [5.376, 5.165, 10.006], [7.786, 6.776, 16.54], [8.715, 2.904, 10.883], [1.863, 9.152, 7.144], [10.144, 7.732, 7.925], [6.03, 9.548, 5.434], [9.42, 3.087, 6.184], [0.948, 4.583, 7.138], [9.185, 1.55, 6.743], [3.348, 5.159, 8.321], [6.313, 6.48, 10.167], [7.209, 9.273, 7.769], [2.166, 7.961, 6.03], [5.463, 4.155, 14.364], [10.368, 8.627, 9.268], [8.941, 7.835, 16.04], [1.078, 0.036, 7.505], [4.611, 9.432, 7.613], [5.838, 8.989, 8.567], [5.655, 7.423, 8.956], [2.151, 2.67, 14.572], [0.81, 5.685, 17.855], [1.604, 4.299, 23.644], [4.253, 0.714, 16.039], [8.221, 7.74, 19.863], [4.043, 0.79, 23.694], [9.623, 0.856, 18.376], [8.343, 2.692, 17.739], [1.639, 2.553, 21.687], [8.239, 0.967, 19.795], [1.602, 0.799, 23.64], [6.855, 7.794, 23.644], [0.487, 0.641, 19.946], [5.48, 4.293, 22.17], [0.232, 4.296, 22.168], [8.148, 6.042, 23.268], [0.414, 4.352, 20.061], [6.986, 2.596, 19.554], [3.018, 7.621, 19.382], [1.803, 6.032, 19.62], [5.742, 7.872, 20.04], [4.045, 4.292, 23.694], [5.48, 0.792, 22.172], [9.293, 0.795, 23.696], [5.747, 9.729, 18.111], [1.641, 9.544, 21.686], [8.586, 6.002, 17.854], [9.296, 4.294, 23.694], [8.563, 9.641, 18.128], [0.567, 7.816, 19.961], [9.612, 2.547, 21.878], [3.003, 0.706, 19.779], [1.101, 7.319, 12.458], [8.146, 9.542, 23.27], [9.616, 9.547, 21.88], [4.363, 2.542, 21.881], [7.117, 9.567, 19.587], [5.675, 2.557, 17.907], [6.89, 6.045, 21.685], [9.614, 6.045, 21.875], [6.721, 7.5, 17.484], [4.403, 4.109, 18.29], [3.183, 9.591, 17.847], [9.745, 4.297, 18.369], [8.145, 2.544, 23.271], [4.365, 9.541, 21.878], [6.891, 9.539, 21.687], [6.855, 4.296, 23.641], [1.604, 7.793, 23.638], [4.401, 0.776, 18.168], [1.641, 6.041, 21.682], [10.232, 9.528, 15.759], [0.392, 2.54, 18.231], [4.365, 6.042, 21.878], [0.229, 0.798, 22.171], [5.711, 0.894, 19.997], [3.642, 4.454, 16.387], [5.684, 4.17, 20.042], [1.906, 9.503, 19.45], [1.87, 2.443, 19.579], [9.296, 7.792, 23.691], [3.975, 7.612, 16.334], [0.232, 7.793, 22.166], [5.483, 7.791, 22.171], [2.896, 6.041, 23.266], [2.895, 2.544, 23.269], [4.045, 7.791, 23.695], [6.966, 6.142, 19.519], [2.896, 9.541, 23.268], [6.888, 2.542, 21.688], [6.852, 0.793, 23.641], [4.688, 7.957, 18.114], [9.661, 7.842, 18.373], [7.327, 5.431, 15.797], [0.492, 9.703, 17.67], [10.378, 4.676, 12.017], [9.93, 3.821, 16.174], [8.298, 9.131, 11.576], [3.107, 2.432, 17.955], [2.922, 4.34, 19.632], [5.155, 5.935, 18.386], [3.103, 9.348, 15.409], [1.799, 7.332, 13.925], [3.267, 8.021, 13.83], [7.513, 10.416, 11.746], [8.175, 4.349, 19.684], [1.498, 4.497, 15.824], [4.173, 2.661, 15.285], [9.594, 6.52, 11.404], [4.226, 6.341, 14.708], [1.111, 8.334, 15.228]]}, "structure_after_r2SCAN": {"cell_angstrom": [10.5, 10.5, 29.0], "elements": "O O O Si O Si Si Si O O O O O O Si O Si Si O O O O O O Si O Si O O Si Si Si O Si O O O Si Si O O O O O O O O Si O O O Si O Si O O O O O O Si O Si O Si O Si O Si O Si O O O O O O O Hf O O O O O O Hf Hf Hf O Hf O Hf O O Hf O O O O O O O O O O Hf O O Hf O O O O Hf O Hf Hf O O O O Hf O Hf O O Hf O O O Hf Hf O O Hf Hf Hf Hf O Hf Hf O O Hf Lu O O O O Be O O O Lu Be O O O Lu Lu Lu Lu O", "tags": "1010001111111110011110001100010101011111001110111010111000000010011100001121121121221222111112221212112112221122111122222121122111112122222122211111111111111111111", "positions_angstrom": [[5.89, 7.161, 11.694], [4.009, 0.845, 5.9], [2.451, 0.31, 12.857], [4.506, 9.771, 6.015], [3.148, 3.468, 6.368], [2.521, 4.906, 6.964], [3.784, 5.027, 9.872], [9.341, 2.928, 9.346], [4.92, 10.426, 12.215], [0.37, 2.884, 9.994], [7.352, 2.94, 14.367], [9.429, 8.573, 10.449], [3.043, 6.145, 10.821], [8.87, 0.935, 15.544], [6.782, 4.467, 14.077], [4.399, 2.02, 8.26], [7.486, 9.611, 6.206], [4.264, 2.096, 9.881], [7.529, 5.476, 12.992], [3.255, 0.94, 10.426], [8.297, 7.934, 12.586], [7.993, 0.663, 6.065], [10.472, 0.589, 6.45], [8.596, 8.468, 5.792], [6.136, 0.296, 11.14], [7.838, 6.277, 10.202], [9.773, 7.464, 6.348], [3.448, 8.718, 5.304], [9.188, 4.302, 8.478], [3.408, 10.337, 11.591], [3.411, 1.947, 6.963], [10.212, 3.076, 11.513], [0.634, 7.739, 5.459], [1.357, 1.366, 13.523], [2.069, 1.305, 7.621], [2.994, 8.918, 10.978], [1.766, 5.854, 14.169], [6.958, 7.067, 12.901], [8.433, 2.508, 15.518], [0.199, 1.862, 12.51], [2.666, 6.396, 6.256], [0.243, 10.16, 8.845], [6.288, 7.334, 14.36], [3.564, 3.489, 10.356], [0.798, 0.391, 14.686], [9.349, 5.873, 6.275], [5.794, 9.834, 9.897], [2.156, 7.521, 11.034], [1.258, 7.669, 9.679], [8.902, 1.745, 8.344], [5.718, 1.803, 10.605], [9.834, 4.478, 6.989], [5.383, 5.173, 10.043], [7.18, 6.878, 15.832], [8.672, 2.9, 10.846], [1.863, 9.152, 7.144], [10.144, 7.732, 7.925], [6.03, 9.548, 5.434], [9.42, 3.087, 6.184], [0.948, 4.583, 7.138], [9.185, 1.55, 6.743], [3.348, 5.159, 8.321], [6.274, 6.509, 10.172], [7.209, 9.273, 7.769], [2.166, 7.961, 6.03], [5.202, 4.292, 13.776], [10.496, 8.596, 9.24], [8.55, 7.845, 15.6], [1.078, 0.036, 7.505], [4.611, 9.432, 7.613], [5.838, 8.989, 8.567], [5.655, 7.423, 8.956], [2.108, 2.661, 14.17], [0.408, 5.53, 17.242], [1.011, 4.288, 23.082], [3.895, 0.7, 15.557], [7.644, 7.782, 19.393], [3.45, 0.779, 23.132], [9.083, 0.821, 17.858], [7.882, 2.581, 17.113], [1.046, 2.541, 21.126], [7.697, 0.988, 19.278], [1.01, 0.788, 23.079], [6.262, 7.782, 23.083], [-0.085, 0.604, 19.413], [4.887, 4.282, 21.609], [-0.361, 4.284, 21.607], [7.556, 6.031, 22.707], [-0.205, 4.392, 19.486], [6.446, 2.576, 18.975], [2.436, 7.602, 18.819], [1.222, 6.001, 19.055], [5.18, 7.888, 19.499], [3.452, 4.281, 23.133], [4.887, 0.78, 21.61], [8.7, 0.784, 23.135], [5.191, 9.709, 17.575], [1.048, 9.532, 21.125], [8.139, 6.027, 17.405], [8.703, 4.283, 23.132], [7.964, 9.683, 17.602], [-0.001, 7.776, 19.409], [9.019, 2.535, 21.317], [2.423, 0.677, 19.214], [0.932, 7.31, 12.1], [7.554, 9.53, 22.708], [9.024, 9.536, 21.319], [3.77, 2.53, 21.319], [6.544, 9.577, 19.05], [5.148, 2.576, 17.268], [6.297, 6.033, 21.124], [9.022, 6.033, 21.314], [6.254, 7.448, 17.03], [3.876, 4.117, 17.834], [2.635, 9.574, 17.271], [9.202, 4.298, 17.748], [7.552, 2.532, 22.71], [3.772, 9.53, 21.317], [6.298, 9.527, 21.126], [6.262, 4.285, 23.08], [1.012, 7.781, 23.076], [3.855, 0.753, 17.637], [1.048, 6.029, 21.12], [9.883, 9.481, 15.255], [-0.135, 2.496, 17.707], [3.772, 6.03, 21.317], [-0.364, 0.786, 21.609], [5.132, 0.903, 19.423], [3.366, 4.482, 15.866], [5.108, 4.081, 19.502], [1.344, 9.462, 18.895], [1.324, 2.425, 19.033], [8.704, 7.781, 23.129], [3.674, 7.619, 15.779], [-0.361, 7.782, 21.604], [4.89, 7.78, 21.61], [2.303, 6.03, 22.705], [2.302, 2.532, 22.708], [3.452, 7.78, 23.133], [6.489, 6.163, 18.921], [2.304, 9.529, 22.707], [6.296, 2.531, 21.127], [6.259, 0.781, 23.08], [4.144, 7.948, 17.625], [9.04, 7.876, 17.858], [6.982, 5.256, 15.488], [-0.047, 9.611, 17.193], [10.346, 4.517, 12.161], [9.548, 3.693, 15.57], [8.412, 9.128, 11.471], [2.586, 2.462, 17.43], [2.357, 4.327, 19.144], [4.617, 5.94, 17.92], [2.747, 9.398, 14.879], [1.515, 7.299, 13.583], [3.022, 7.915, 13.34], [7.588, 10.398, 11.662], [7.596, 4.283, 19.061], [1.174, 4.373, 15.357], [4.139, 2.683, 14.938], [9.517, 6.361, 11.464], [3.876, 6.222, 14.256], [0.76, 8.31, 14.652]]}, "run_times": ["melt and quench of 2 cells with the learned potential PET-MAD, 64 runs (163 atoms): 2,660 to 5,688 s each on 4 vCPUs (AMD EPYC, Intel Xeon).", "r²SCAN relaxation, 128 runs (163 atoms): 134 to 571 s each on 16 vCPUs (AMD EPYC, Intel Xeon).", "HSE06 single point, 4 runs (163 atoms): 427 to 854 s each on 16 vCPUs (AMD EPYC, Intel Xeon)."]}